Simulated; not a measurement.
{"formula": "Sr3CaTe4", "space_group": "Cmmm", "property": "effective masses", "method": {"name": "r²SCAN+rVV10 without spin–orbit coupling or phonons, as the bare bands' conductivity masses, averaged over each edge's carriers at 300 K", "program": "The DFT code and BoltzTraP2 26.3.1", "known_error": "In our tests against HSE06 with spin–orbit coupling, r²SCAN's mean masses were 8% off for the electrons of 12 semiconductors and 13% off for the holes of nine, which were mostly too light."}, "notes": ["A carrier's mass is the harmonic mean over directions.", "The distance to the next band is the least at one k-point, among the states within 0.1 eV of the edge.", "Spin–orbit coupling on its heavy atoms can change the masses markedly.", "Coordinates of k are in the reciprocal axes of the conventional cell.", "The remaining notes are on the crystal's structure and ground state.", "The gap in r²SCAN+rVV10 is typically 20 to 30% too narrow, by our tests.", "With spin–orbit coupling a gap in r²SCAN+rVV10 is usually too narrow, so it needn't be nearer the real one than the gap without."], "structure": {"cell": {"a": 9.32, "b": 13.178, "c": 4.659}, "sites": [["Sr", "2a", 0, 0, 0], ["Sr", "4f", 0.25, 0.25, 0.5], ["Ca", "2b", 0.5, 0, 0], ["Te", "4h", 0.2584, 0, 0.5], ["Te", "4i", 0, 0.2543, 0]], "relaxed_in": "r²SCAN+rVV10", "starting_structure": "a calculated one from the Alexandria database"}, "values": {"electron_mass_mₑ": 0.37, "electron_masses_by_direction_mₑ": {"along b": 0.36, "along a": 0.38, "along c": 0.38}, "electron_density_of_states_mass_mₑ": 0.82, "effective_density_of_conduction_states_at_300_K_per_cm3": 1.9e+19, "conduction_bottom_at": "zone-boundary point k = (0, 1, 0.5)", "distance_to_the_next_conduction_band_eV": 0.01, "hole_mass_mₑ": 0.64, "hole_masses_by_direction_mₑ": {"along c": 0.64, "along b": 0.64, "along a": 0.65}, "hole_density_of_states_mass_mₑ": 1.2, "effective_density_of_valence_states_at_300_K_per_cm3": 3.3e+19, "valence_top_at": "Γ", "distance_to_the_next_valence_band_eV": 0.0}, "ground_state": {"method": "r²SCAN+rVV10", "program": "dft", "energy_above_hull_meV_per_atom": 8, "magnetic_order": "none"}, "notes_on_the_results": {"notes": ["The conduction band comes within 0.02 eV of its bottom at Γ too.", "Three bands meet at the valence top."]}, "run_times": {"this_property": ["r²SCAN+rVV10 single point with band energies (8 atoms, 32 k-points, bands at 45 k-points): 16 s on 4 vCPUs (AMD EPYC).", "r²SCAN+rVV10 single point with band energies, 5 runs (8 atoms, 32 k-points): from 11 s (bands at 196 k-points) to 14 s (bands at 320 k-points) on 16 vCPUs (AMD EPYC), summing to 64 s.", "BoltzTraP2, band interpolation and Boltzmann transport (8 atoms, 5 bands, 692 irreducible k-points): 37 s on 4 vCPUs (AMD EPYC).", "Together these used 21 vCPU-minutes."]}}